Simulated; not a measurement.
{"formula": "FeGe", "space_group": "P2_13", "property": "sound speeds, the Debye temperature, and rough estimates of the thermal conductivity", "method": {"name": "Christoffel's equation for sound, starting from the crystal as relaxed in LDA", "program": "dft", "run_in": "LDA", "by_quantity": ["Debye temperature, longitudinal speed of sound, transverse speed of sound: LDA, from the elastic constants"], "in_general": "The elastic constants, from strained cells in the ground state's own method, give the speeds and the Debye temperature. Cahill's model gives the conductivity of a glass, and Slack's formula a rough one for the crystal, with no scattering calculated and the anharmonicity guessed from Poisson's ratio. In our test on 51 measured crystals, with r²SCAN's elastic constants, Slack's was typically off by a factor of 2.6, either way. The ground state's own program gives the stresses. Our own scripts fit the elastic constants to them, and apply the published formulas."}, "structure": {"cell": {"a": 4.537}, "sites": [["Fe", "4a", 0.1156, 0.1156, 0.1156], ["Ge", "4a", 0.4114, 0.4114, 0.4114]], "relaxed_in": "LDA", "starting_structure": "a measured one from the Crystallography Open Database"}, "values": {"longitudinal_sound_speed_of_a_polycrystal_in_km/s": 6.27, "shear_sound_speed_of_a_polycrystal_in_km/s": 3.52, "Debye_mean_of_the_sound_speeds_in_km/s": 3.91, "highest_sound_speed_in_any_direction_in_km/s": 6.45, "lowest_sound_speed_in_any_direction_in_km/s": 3.19, "acoustic_impedance_of_a_polycrystal_in_MRayl": 57.2, "Debye_temperature_from_the_elastic_constants_in_K": 514, "least_lattice_thermal_conductivity_at_300_K_by_Cahill's_model_in_W/(m_K)": 1.2, "lattice_thermal_conductivity_at_300_K_by_Slack's_formula_in_W/(m_K)": 20.5}, "notes_on_the_results": {"notes": ["Sound, from the elastic constants by the DFT code's LDA: in a polycrystal 6.27 km/s lengthwise and 3.52 in shear, from a bulk modulus of 207 GPa, a shear modulus of 113 GPa and a density of 9.13 g/cm³. Its acoustic impedance is 57.2 MRayl.", "The three waves' speeds in km/s are 6.03, 3.76 and 3.76 along a. Over all directions they range from 3.19 to 6.45.", "Debye temperature: 514 K, from a mean speed of 3.91 km/s, which is over the single crystal's directions and weights the slowest waves most.", "Cahill's model gives 1.20 W/(m K) at 300 K for the conductivity that its lattice would have as a glass, which is roughly the least that it could have.", "Slack's formula gives 21 W/(m K) at 300 K, for 8 atoms in the primitive cell and a Grüneisen parameter of 1.59, which is only guessed from Poisson's ratio, 0.27. No scattering of phonons was calculated."]}, "run_times": {"this_calculation": ["LDA relaxation in a fixed cell for the elastic constants, 2 runs (8 atoms, 15×15×15 k-mesh, 4 steps): 99 s to 2.1 min each on 16 vCPUs (AMD EPYC)."]}}